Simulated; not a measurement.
{"material": "amorphous Al₀.₆Si₀.₄O₁.₇ on monolayer MoTe₂", "family": "amorphous insulators on monolayer channels", "design": {"channel": "MoTe2", "host": "Al", "guest": "Si", "share": 0.4, "nitrogen": 0}, "what": "one cell of amorphous Al₀.₆Si₀.₄O₁.₇", "formula": "Al26O73Si17", "method": "Quenched from the melt with the learned potential PET-MAD, which also gave the vibrations, and relaxed with its cell in r²SCAN (our DFT code). The gap with vibrations is from one snapshot, so its difference from the gap at rest is noisy. A gap is at Γ. It passes over one filled level for every 20 anions, and up to as many empty ones that are spread over fewer than ten atoms. The optical permittivity is from r²SCAN in VASP.", "check_against_measurements": {"summary": "This method failed its check, against 20 barriers for holes by photoemission on MoS₂ and WS₂ of one or more layers. A change of insulator was 1.31 eV off (root mean square), where 0.5 was allowed and predicting no change gives 1.28. The values were 1.0 eV off, and the worst, one each of TiO₂ and ZnO, 2.5 eV. Three changes of channel on silica were 0.95 eV off, against 0.57. Six conduction edges by internal photoemission were from 0.4 eV too low to 1.4 eV too high. These figures are from before hydrogen was tethered to the anions in the melt. The channel's gap, which the barrier for electrons subtracts, is unchecked, as are the density, the permittivity and the bonds.", "properties": {}}, "caveats": ["By our own rule, a cell is partly crystallised if its cations' strongest Bragg peak is over half a perfect crystal's. Glassy ones have 0.15 to 0.4 of it, and some lie between.", "The hybrid's gaps of these glasses can miss those of real films by about 2 eV either way. Silica's is 9.9 eV against a measured 8.9 (Afanas'ev and Stesmans, 2000)."], "quench_ps": 13.8, "partly_crystallised": false, "density_g_cm3": 2.282, "optical_permittivity_zz": 2.23, "gap_ev": {"r2scan": 4.429, "hse06": 5.529, "dielectric_dependent_pbe0": 8.296, "dielectric_dependent_pbe0_with_vibrations": 8.14}, "cations": {"Al": {"anions_around": 4.154, "median_bond_angstrom": 1.779}, "Si": {"anions_around": 4.0, "median_bond_angstrom": 1.617}}, "largest_force_left_ev_angstrom": 0.062, "structure_from_learned_potential": {"lattice_angstrom": [[11.975, 0.0, 0.0], [0.0, 11.975, 0.0], [0.0, 0.0, 11.975]], "sites_fractional": [["O", 0.3217, 0.9954, 0.29], ["O", 0.0865, 0.9054, 0.5977], ["O", 0.6074, 0.9937, 0.305], ["O", 0.7688, 0.8639, 0.9489], ["Al", 0.313, 0.6711, 0.1324], ["Al", 0.2817, 0.4435, 0.5825], ["Al", 0.7237, 0.6794, 0.1753], ["Al", 0.4811, 0.4907, 0.3876], ["O", 0.3299, 0.6179, 0.273], ["O", 0.1564, 0.4624, 0.2594], ["O", 0.3232, 0.9829, 0.0708], ["Al", 0.5676, 0.1164, 0.357], ["O", 0.6691, 0.0261, 0.5683], ["O", 0.071, 0.5204, 0.9607], ["Al", 0.928, 0.4805, 0.9663], ["Si", 0.0533, 0.0038, 0.0588], ["Al", 0.8485, 0.6609, 0.7763], ["O", 0.2583, 0.4123, 0.9295], ["O", 0.4177, 0.71, 0.0449], ["Al", 0.6897, 0.5469, 0.3833], ["O", 0.9296, 0.7747, 0.7534], ["Al", 0.0921, 0.4883, 0.1186], ["O", 0.8417, 0.7366, 0.1173], ["Al", 0.732, 0.2643, 0.7389], ["O", 0.3414, 0.9766, 0.8563], ["O", 0.5513, 0.8766, 0.1078], ["Al", 0.9933, 0.3121, 0.7987], ["O", 0.4664, 0.1931, 0.2783], ["O", 0.6152, 0.4315, 0.4382], ["O", 0.6534, 0.2121, 0.4205], ["O", 0.3453, 0.5339, 0.6671], ["O", 0.2748, 0.1683, 0.9544], ["O", 0.9374, 0.3441, 0.9234], ["Al", 0.6548, 0.9127, 0.2027], ["O", 0.6368, 0.6795, 0.0472], ["O", 0.5866, 0.4978, 0.9081], ["O", 0.5522, 0.3258, 0.0585], ["O", 0.6959, 0.9058, 0.7447], ["O", 0.0567, 0.2579, 0.5436], ["Al", 0.3924, 0.2866, 0.3739], ["Si", 0.7497, 0.0149, 0.6791], ["Si", 0.6842, 0.8298, 0.8515], ["O", 0.6591, 0.773, 0.2717], ["Si", 0.1607, 0.2201, 0.6517], ["O", 0.7401, 0.4513, 0.0351], ["O", 0.4856, 0.9614, 0.6734], ["O", 0.3796, 0.7654, 0.7288], ["O", 0.9913, 0.6476, 0.516], ["Si", 0.9674, 0.3564, 0.6021], ["O", 0.1726, 0.6843, 0.6422], ["Si", 0.6332, 0.3838, 0.9647], ["Al", 0.9814, 0.243, 0.1509], ["Si", 0.6037, 0.3046, 0.5036], ["O", 0.1885, 0.6798, 0.4143], ["O", 0.0414, 0.4148, 0.6979], ["O", 0.272, 0.9254, 0.4904], ["O", 0.583, 0.8335, 0.5101], ["O", 0.8801, 0.292, 0.69], ["Si", 0.3726, 0.9503, 0.4059], ["Al", 0.4609, 0.3003, 0.1668], ["O", 0.4677, 0.2915, 0.4967], ["Si", 0.8427, 0.862, 0.0647], ["O", 0.1083, 0.0585, 0.4298], ["Al", 0.4213, 0.8876, 0.7786], ["O", 0.9682, 0.9016, 0.0386], ["O", 0.065, 0.2385, 0.2767], ["O", 0.9131, 0.4358, 0.5083], ["O", 0.7366, 0.5431, 0.2416], ["Si", 0.5566, 0.9534, 0.5633], ["O", 0.1589, 0.5024, 0.5042], ["O", 0.2031, 0.0968, 0.6165], ["O", 0.4509, 0.3982, 0.2791], ["Al", 0.9673, 0.8804, 0.67], ["Al", 0.8155, 0.4373, 0.162], ["O", 0.8452, 0.5801, 0.9007], ["O", 0.9949, 0.1218, 0.0761], ["Al", 0.2924, 0.7454, 0.337], ["O", 0.6567, 0.3117, 0.6238], ["O", 0.2545, 0.3086, 0.6238], ["O", 0.5501, 0.8274, 0.8958], ["O", 0.7825, 0.9457, 0.1491], ["Al", 0.1114, 0.1997, 0.4087], ["Al", 0.5636, 0.7674, 0.3858], ["Si", 0.2045, 0.5344, 0.9377], ["Al", 0.2405, 0.2943, 0.0096], ["Al", 0.2931, 0.6543, 0.7251], ["Al", 0.2317, 0.5318, 0.3662], ["O", 0.2185, 0.5754, 0.0762], ["O", 0.4151, 0.8194, 0.3747], ["O", 0.7054, 0.6985, 0.8207], ["Si", 0.2588, 0.9439, 0.1801], ["Al", 0.6956, 0.589, 0.934], ["O", 0.8741, 0.9831, 0.6426], ["O", 0.1294, 0.9772, 0.1722], ["Si", 0.8826, 0.5684, 0.5403], ["O", 0.8583, 0.3053, 0.189], ["O", 0.3475, 0.4709, 0.4436], ["O", 0.2422, 0.6304, 0.8601], ["O", 0.0956, 0.2131, 0.7676], ["O", 0.1394, 0.9984, 0.9539], ["Al", 0.1894, 0.3157, 0.2337], ["Si", 0.5322, 0.7749, 0.0264], ["O", 0.3121, 0.2972, 0.1423], ["O", 0.2621, 0.8041, 0.2019], ["O", 0.8442, 0.5697, 0.6668], ["Si", 0.161, 0.9954, 0.5358], ["O", 0.4724, 0.0249, 0.4622], ["O", 0.6857, 0.307, 0.8698], ["Si", 0.2714, 0.0345, 0.9518], ["Si", 0.1237, 0.6339, 0.5333], ["O", 0.9437, 0.5012, 0.1189], ["O", 0.1112, 0.3324, 0.0959], ["O", 0.7413, 0.1221, 0.7541], ["O", 0.7876, 0.6122, 0.4582], ["O", 0.5543, 0.6188, 0.3816], ["O", 0.2465, 0.2664, 0.3685]]}, "structure_after_r2scan": {"lattice_angstrom": [[11.872, 0.048, 0.203], [0.048, 12.077, 0.22], [0.203, 0.22, 11.921]], "sites_fractional": [["O", 0.313, 0.9854, 0.2954], ["O", 0.1057, 0.9283, 0.6448], ["O", 0.6076, 0.9976, 0.2906], ["O", 0.7751, 0.8605, 0.9362], ["Al", 0.3085, 0.6692, 0.124], ["Al", 0.2819, 0.4567, 0.5853], ["Al", 0.7241, 0.6781, 0.1716], ["Al", 0.4795, 0.4867, 0.3817], ["O", 0.3313, 0.6138, 0.2644], ["O", 0.1531, 0.461, 0.2619], ["O", 0.3252, 0.997, 0.0756], ["Al", 0.569, 0.1132, 0.3526], ["O", 0.6759, 0.0183, 0.5541], ["O", 0.0648, 0.5151, 0.9626], ["Al", 0.9206, 0.4729, 0.9711], ["Si", 0.0534, 0.0044, 0.062], ["Al", 0.8513, 0.6588, 0.7745], ["O", 0.2614, 0.4214, 0.934], ["O", 0.4158, 0.7041, 0.0327], ["Al", 0.688, 0.5435, 0.3834], ["O", 0.932, 0.7725, 0.7542], ["Al", 0.0862, 0.4865, 0.1213], ["O", 0.8432, 0.7363, 0.1103], ["Al", 0.7306, 0.258, 0.7343], ["O", 0.3511, 0.9889, 0.8601], ["O", 0.542, 0.867, 0.1079], ["Al", 0.9903, 0.3088, 0.8042], ["O", 0.4623, 0.1899, 0.2822], ["O", 0.6135, 0.4254, 0.432], ["O", 0.6522, 0.2077, 0.4153], ["O", 0.3436, 0.5544, 0.6561], ["O", 0.2775, 0.1791, 0.9529], ["O", 0.9368, 0.3386, 0.9313], ["Al", 0.6479, 0.9095, 0.1941], ["O", 0.6368, 0.6769, 0.0449], ["O", 0.5911, 0.4919, 0.9104], ["O", 0.5551, 0.3167, 0.0593], ["O", 0.7, 0.9008, 0.7333], ["O", 0.0632, 0.2651, 0.5499], ["Al", 0.3912, 0.2828, 0.3791], ["Si", 0.7522, 0.0117, 0.6667], ["Si", 0.6873, 0.8277, 0.8447], ["O", 0.6576, 0.7705, 0.2681], ["Si", 0.1679, 0.2302, 0.6573], ["O", 0.7449, 0.4372, 0.0367], ["O", 0.4913, 0.9619, 0.6702], ["O", 0.3704, 0.7769, 0.7382], ["O", 0.9882, 0.6525, 0.5079], ["Si", 0.9692, 0.3597, 0.6064], ["O", 0.1669, 0.6986, 0.631], ["Si", 0.6395, 0.3766, 0.9649], ["Al", 0.9807, 0.2384, 0.1625], ["Si", 0.6029, 0.2982, 0.4998], ["O", 0.1878, 0.682, 0.4046], ["O", 0.0367, 0.4164, 0.7035], ["O", 0.2788, 0.9303, 0.5079], ["O", 0.5845, 0.8281, 0.5077], ["O", 0.8801, 0.29, 0.6936], ["Si", 0.372, 0.9447, 0.4096], ["Al", 0.4594, 0.2962, 0.1687], ["O", 0.4659, 0.2857, 0.5], ["Si", 0.8435, 0.861, 0.0539], ["O", 0.1079, 0.0575, 0.4507], ["Al", 0.422, 0.8943, 0.781], ["O", 0.9697, 0.906, 0.031], ["O", 0.0649, 0.233, 0.2859], ["O", 0.9166, 0.4398, 0.5107], ["O", 0.7323, 0.5409, 0.2393], ["Si", 0.561, 0.9481, 0.5574], ["O", 0.1566, 0.5098, 0.5078], ["O", 0.2228, 0.1157, 0.6142], ["O", 0.4514, 0.3936, 0.2782], ["Al", 0.9746, 0.887, 0.6832], ["Al", 0.8102, 0.4292, 0.1686], ["O", 0.8431, 0.575, 0.8998], ["O", 0.9946, 0.1201, 0.0877], ["Al", 0.2991, 0.7409, 0.3273], ["O", 0.6586, 0.3069, 0.6174], ["O", 0.257, 0.3253, 0.6372], ["O", 0.5525, 0.8293, 0.8929], ["O", 0.7749, 0.9427, 0.1328], ["Al", 0.1117, 0.1967, 0.419], ["Al", 0.5631, 0.7611, 0.3873], ["Si", 0.1975, 0.5387, 0.936], ["Al", 0.2419, 0.3005, 0.0124], ["Al", 0.2854, 0.6689, 0.7183], ["Al", 0.2288, 0.5308, 0.3639], ["O", 0.208, 0.5813, 0.0735], ["O", 0.414, 0.8146, 0.3771], ["O", 0.7052, 0.6971, 0.8177], ["Si", 0.258, 0.9426, 0.1806], ["Al", 0.6928, 0.5881, 0.9307], ["O", 0.881, 0.9831, 0.6355], ["O", 0.1253, 0.9664, 0.1746], ["Si", 0.8815, 0.5708, 0.5369], ["O", 0.856, 0.2998, 0.2034], ["O", 0.3448, 0.47, 0.4418], ["O", 0.2259, 0.6345, 0.851], ["O", 0.0959, 0.2128, 0.7718], ["O", 0.1447, 0.0084, 0.9575], ["Al", 0.1872, 0.3148, 0.2388], ["Si", 0.5304, 0.7715, 0.0226], ["O", 0.311, 0.2977, 0.1446], ["O", 0.2701, 0.8031, 0.1934], ["O", 0.8417, 0.5736, 0.6646], ["Si", 0.1732, 0.0058, 0.557], ["O", 0.4761, 0.0174, 0.4563], ["O", 0.6897, 0.3022, 0.8669], ["Si", 0.2765, 0.0465, 0.9539], ["Si", 0.1213, 0.6412, 0.5273], ["O", 0.9368, 0.4964, 0.1234], ["O", 0.1092, 0.3323, 0.1027], ["O", 0.7348, 0.1158, 0.7413], ["O", 0.7854, 0.6087, 0.4534], ["O", 0.5512, 0.6148, 0.3832], ["O", 0.2448, 0.2657, 0.3742]]}, "run_times": ["r²SCAN and HSE06 on the channel in our DFT code, 2 runs (3 to 12 atoms): 17 to 235 s each on 16 vCPUs (AMD EPYC, Intel Xeon).", "melt, quench and vibrations of the glass with PET-MAD, 6 runs (116 atoms): 2,317 to 2,415 s each on 4 vCPUs (AMD EPYC).", "r²SCAN relaxation of the glass in our DFT code, 6 runs (116 atoms): 118 to 211 s each on 16 vCPUs (AMD EPYC, Intel Xeon).", "levels of the glass in our DFT code, once with HSE06 and twice with dielectric-dependent PBE0, 6 runs (116 atoms): 167 to 314 s each on 16 vCPUs (AMD EPYC, Intel Xeon).", "melt and quench of the film with PET-MAD, 16 runs (174 atoms): 2,805 to 3,688 s each on 4 vCPUs (AMD EPYC).", "relaxation of the sheet on the film with PET-MAD and D3, 16 runs (210 atoms): 420 to 1,103 s each on 4 vCPUs (AMD EPYC, Intel Xeon).", "r²SCAN+rVV10 relaxation of the stack in our DFT code, 16 runs (210 atoms): 87 to 347 s each on 16 vCPUs (AMD EPYC, Intel Xeon)."]}